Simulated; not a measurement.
{"formula": "Ba2Pt3NbO12", "space_group": "C2", "property": "electric field gradients and quadrupole couplings", "method": {"name": "r²SCAN", "program": "dft", "known_error": "In our tests on 74 crystals, none a known magnet or with a U, 83 quadrupole couplings lay typically 10% from the measured ones, but small ones can be far off, and in four salts with nearly degenerate d orbitals Fe's Mössbauer splittings were mostly 1.6 to 3 times too large."}, "notes": ["The gradients are for atoms at rest. Vzz is the tensor's principal value of largest size. A coupling is the size of eQVzz/h, for the isotope's tabulated quadrupole moment Q (Stone, IAEA, INDC(NDS)-0833, 2021). A site's number counts its element's sites in the structure's order.", "Spin–orbit coupling is left out, which can move the gradients at and beside Pt. In our tests it moved some heavy elements' by next to nothing, and Bi's in Bi₂Se₃ by over half.", "The gradients are those of the magnetic state, whose order, uneven filling of the orbitals or slight distortion can give a site a gradient or an asymmetry that the structure's symmetry forbids. Where it makes a site's atoms differ, the largest is given. An NQR line leaves out the hyperfine field of that order, which would split it.", "The remaining notes are on the crystal's structure and ground state.", "Without a U, r²SCAN can turn an insulating oxide or halide with moments into a metal.", "The magnetic orders were compared without spin–orbit coupling, which is strong on Pt, and can change which is lowest.", "r²SCAN can give a metal moments that are too large, or that the real one lacks, and can choose the wrong order."], "caution": "Some of these results are doubtful; see the notes after them.", "structure": {"cell": {"a": 12.188, "b": 7.095, "c": 7.31, "beta": 124.23}, "sites": [["Ba", "4c", 0.1093, 0, 0.356], ["Pt", "2a", 0, 0.58, 0], ["Pt", "4c", 0.2478, 0.8353, 0.9889], ["Nb", "2b", 0, 0.5684, 0.5], ["O", "4c", 0.0804, 0.5953, 0.3255], ["O", "4c", 0.1164, 0.7954, 0.0582], ["O", "4c", 0.1183, 0.7959, 0.6698], ["O", "4c", 0.1203, 0.371, 0.0741], ["O", "4c", 0.1299, 0.3921, 0.6937], ["O", "4c", 0.1699, 0.086, 0.9223]], "relaxed_in": "r²SCAN", "starting_structure": "a calculated one from the Alexandria database"}, "values": {"sites": {"Ba": {"Vzz_1e21_V_per_m2": -4.98, "asymmetry": 0.5, "isotope": "137Ba", "quadrupole_coupling_size_MHz": 28.4, "highest_NQR_line_MHz": 14.8}, "Pt1": {"Vzz_1e21_V_per_m2": null}, "Pt2": {"Vzz_1e21_V_per_m2": null}, "Nb": {"Vzz_1e21_V_per_m2": 3.88, "asymmetry": 0.74, "Vzz_axis": "towards a neighbouring O", "isotope": "93Nb", "quadrupole_coupling_size_MHz": 30.0, "highest_NQR_line_MHz": 4.78}, "O1": {"Vzz_1e21_V_per_m2": 11.5, "asymmetry": 0.06, "isotope": "17O", "quadrupole_coupling_size_MHz": 7.14, "highest_NQR_line_MHz": 2.14}, "O2": {"Vzz_1e21_V_per_m2": 11.2, "asymmetry": 0.44, "isotope": "17O", "quadrupole_coupling_size_MHz": 6.95, "highest_NQR_line_MHz": 2.01}, "O3": {"Vzz_1e21_V_per_m2": 12.1, "asymmetry": 0.05, "isotope": "17O", "quadrupole_coupling_size_MHz": 7.5, "highest_NQR_line_MHz": 2.25}, "O4": {"Vzz_1e21_V_per_m2": 8.68, "asymmetry": 0.44, "isotope": "17O", "quadrupole_coupling_size_MHz": 5.37, "highest_NQR_line_MHz": 1.56}, "O5": {"Vzz_1e21_V_per_m2": 9.16, "asymmetry": 0.06, "isotope": "17O", "quadrupole_coupling_size_MHz": 5.67, "highest_NQR_line_MHz": 1.7}, "O6": {"Vzz_1e21_V_per_m2": 10.5, "asymmetry": 0.19, "isotope": "17O", "quadrupole_coupling_size_MHz": 6.5, "highest_NQR_line_MHz": 1.94}}}, "ground_state": {"method": "r²SCAN", "program": "dft", "energy_above_hull_meV_per_atom": 103, "magnetic_order": "ferromagnetic", "kind_of_order_is_decided_in_this_method": false}, "notes_on_the_results": {"notes": ["In 10²¹ V/m², Vzz comes out as +11.9 (asymmetry 0.03) at Pt1 and +9.23 (asymmetry 0.46) at Pt2. That isn't given as a value, since it's what is left of large parts that cancel, on which our codes have disagreed.", "By Löwdin's projections, Nb's d orbitals hold 3.06 electrons, and dxy + dx²−y² − (dxz + dyz)/2 − dz² is +0.04, with z along the axis of Vzz. These counts move charge from anions to cations, so they compare only between sites with like neighbours, and to about 0.03 electron. A positive imbalance makes Vzz more positive, but uneven p orbitals, which aren't counted, often outweigh it.", "At Ba, O1, O2, O3, O4, O5 and O6, a coarser mesh of k-points may change the gradient by up to a quarter, or by 0.04 × 10²¹ V/m² where it is small.", "The remaining notes are on the crystal's structure and ground state.", "The crystal's relaxation began in space group R-3m with 18 atoms in the primitive cell, and didn't keep that symmetry.", "The magnetic order is undecided, since the lowest states are too close to rank with confidence.", "Spin–orbit coupling takes the ground state's density of states at the Fermi level from 0.19 to 0.25 per eV per atom."]}, "run_times": {"this_property": ["r²SCAN single point with electric field gradients, 2 runs (36 atoms, spin-polarised): 4.2 min (96 k-points) and 4.8 min (192 k-points) on 16 vCPUs (Intel Xeon).", "r²SCAN single point (36 atoms, 256 k-points, spin-polarised): 9.8 min on 16 vCPUs (Intel Xeon).", "Together these used 5.0 vCPU-hours."]}}